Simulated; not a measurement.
{"formula": "WO3", "space_group": "P-42_1m", "property": "point defect", "of": {"defect": "interstitial W"}, "method": {"name": "DD-RSH-CAM supercell at one k-point, with the atoms held where r²SCAN left them after a search in PBEsol, and corrected for its size", "program": "VASP 6.6.1, with our DFT code for the band gap and the permittivities, and pydefect 0.10.1 for the correction", "known_error": "This sort of defect wasn't checked systematically, but donors' levels deeper than 0.1 eV were 0.4 eV from measured ones on average, and anion vacancies' 0.2 eV."}, "notes": ["Charges from +6 to +2 were calculated, in a supercell of 64 atoms whose images lie 10.7 Å apart. There, at one mean-value k-point, away from Γ, VASP relaxed eight defect structures with PBEsol, and then, with r²SCAN, the best at each charge that the defect held. A relaxation stops, often at its first step in the second functional, once it is predicted to gain under 4 meV more in the first or 8 meV in the second, and that gain is counted. One that runs out of steps may have up to 50 meV left. The size correction (after Kumagai and Oba) uses a static permittivity of 11 to 32 by axis.", "Only its likeliest places were calculated, so a lower one may have been missed. Only the nearest neighbours are listed, so longer bonds may be left out.", "The remaining notes are on the crystal's structure and ground state.", "The gap in r²SCAN is typically 20 to 30% too narrow, by our tests."], "caution": "Some of these results are doubtful; see the notes after them.", "values": {"host_band_gap_eV": 3.39, "stable_charges": null, "transition_levels": [{"charges": "+6/+5", "above_valence_band_eV": null, "below_conduction_band_eV": null}, {"charges": "+5/+4", "above_valence_band_eV": null, "below_conduction_band_eV": null}, {"charges": "+4/+3", "above_valence_band_eV": null, "below_conduction_band_eV": null}, {"charges": "+3/+2", "above_valence_band_eV": null, "below_conduction_band_eV": null}, {"charges": "+2/+1", "above_valence_band_eV": null, "below_conduction_band_eV": null}, {"charges": "+1/0", "above_valence_band_eV": null, "below_conduction_band_eV": null}]}, "structure": {"cell": {"a": 7.563, "c": 3.901}, "sites": [["W", "4e", 0.2309, 0.7309, 0.0599], ["O", "4e", 0.2437, 0.7437, 0.5093], ["O", "8f", 0.0057, 0.2509, 0.005]], "relaxed_in": "r²SCAN", "starting_structure": "a calculated one from the Materials Project"}, "ground_state": {"method": "r²SCAN", "program": "our DFT code", "energy_above_hull_meV_per_atom": 0, "magnetic_order": "none"}, "notes_on_the_results": {"notes": ["The perfect crystal gains by a distortion that a defect or a carrier set off in another calculation, so it is probably unstable at 0 K, and these numbers are for the undistorted form.", "VASP then ran DD-RSH-CAM on two of the defect's structures and on the perfect cell, with the atoms held. Those are the states that were stable in r²SCAN or might become so, and the hybrid hasn't tested any other charge. The valence-band top is the perfect cell's highest level, moved by r²SCAN's step from its k-point to the true top, and the gap of 3.4 eV is DD-RSH-CAM's by our DFT code. These values leave out spin–orbit coupling, which narrows the ground state's gap by 0.07 eV. DD-RSH-CAM's share of exact exchange falls from 100% at short range to 19% at long range, which is the inverse of the crystal's electronic permittivity, and is half way between at 0.4 Å. Where a band edge is made of d levels whose shell isn't full, DD-RSH-CAM's gap can be far too wide: by 1 to 3 eV in the monoxides from MnO to NiO (Liu et al., 2020, J. Phys.: Condens. Matter 32, 015502). In our tests it is 0.7 eV too wide in TiO₂, whose shell is empty, and in LiCoO₂, whose cobalt has no moment, it is 6.5 eV where HSE06 gives 4.2.", "As the Fermi level rises through the gap, the defect's charge seems to go from +6 to +5, then +4, then +3, then +2, then +1, then 0. (+6/+5) isn't settled: at a charge of +5, the search for a trapped electron found only one that has at most a quarter of its orbital on any one atom, and whose depth this method can't give. (+5/+4) isn't settled: at a charge of +5, the search for a trapped electron found only one that has at most a quarter of its orbital on any one atom, and whose depth this method can't give. (+4/+3) isn't settled: at a charge of +4, a further electron may well be held like the one before it, but this method can't show by how much. (+3/+2) isn't settled: at a charge of +3, a further electron may well be held like the one before it, but this method can't show by how much. (+2/+1) isn't settled: at a charge of +2, a further electron may well be held like the one before it, but this method can't show by how much. (+1/0) isn't settled: at a charge of +1, a further electron may well be held like the one before it, but this method can't show by how much. It isn't known whether the defect can turn negative.", "Counting from the valence-band top, the study from r²SCAN's energies, in HSE06's gap of 2.5 eV, has (+6/+5) not settled; (+5/+4) not settled; (+4/+3) not settled; (+3/+2) not settled; (+2/+1) not settled; (+1/0) not settled. Not all of that study's levels are settled.", "At a charge of +6, it has 6 O at 1.76 to 2.08 Å, and one O atom has moved 1.6 Å towards it.", "In DD-RSH-CAM some of the charge is in a band at a charge of +5, so that state is left out.", "At a charge of +6, DD-RSH-CAM leaves a force of 1.5 eV/Å, net of any in the perfect cell, on an atom, so that state might gain up to some tenths of an eV by relaxing.", "Where W has a partly filled d or f shell, its levels are less sure, since its structures and spins are r²SCAN's, and a hybrid too can misplace such a shell. At a charge of +6 the correction for the cell's size is 1.7 eV. It takes the charge as a point, and hasn't been tested here at so high a charge, so what rests on that state is less sure than usual.", "These further numbers aren't settled. A state at a charge of +5 isn't counted, since some of the charge is in a band. If it is counted, then by DD-RSH-CAM's own states, at +6 and +5, (+6/+5) lies 0.31 eV inside the conduction band. The energy of an electron in a wide orbital depends on the cell. At its one k-point, the perfect crystal's lowest empty level lies 0.29 eV above the conduction-band bottom, and the electron gains up to 0.36 eV by exchange with itself.", "Another form of this crystal is 4 meV per atom lower, so this one may be unstable to a distortion that this supercell can't hold."]}, "run_times": {"this_property": ["Our DFT code, r²SCAN DFPT permittivity and Born charges with their ground state (16 atoms, 72 k-points, further k-points of its own for the field's response): 33 s on 16 vCPUs (AMD EPYC).", "Our DFT code, RPA@r²SCAN dielectric matrix at one q-point with its ground state (16 atoms, 2 k-points, 931 empty bands, 150 eV screening cutoff): 13 s on 16 vCPUs (AMD EPYC).", "Our DFT code, DD-RSH-CAM single point (16 atoms, 54 k-points): 43 s on 16 vCPUs (AMD EPYC).", "Our DFT code, DD-RSH-CAM's screened stand-in single point with band energies (16 atoms, 54 k-points, bands at 1 k-point): 48 s on 16 vCPUs (AMD EPYC).", "Our DFT code, r²SCAN single point (16 atoms, 54 k-points): 10 s on 4 vCPUs (AMD EPYC).", "Our DFT code, HSE06 single point with band energies (16 atoms, 54 k-points, bands at 1 k-point): 31 s on 16 vCPUs (AMD EPYC).", "Our DFT code, r²SCAN single point with band energies (16 atoms, 108 k-points, bands at 4 k-points): 14 s on 4 vCPUs (AMD EPYC).", "Our DFT code, r²SCAN DFPT Γ-point phonons, permittivity and Born charges with their ground state (16 atoms, 72 k-points, further k-points of its own for the field's response): 56 s on 16 vCPUs (AMD EPYC).", "pydefect, finite-size charge corrections, 17 runs: 1 to 3 s each on 4 vCPUs (AMD EPYC), summing to 33 s.", "Its runs, timed or not, include those on the perfect crystal, and the semilocal search for the defect's structures."]}}